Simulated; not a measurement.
{"formula": "YZrRu2", "space_group": "P4/mmm", "property": "orbital make-up of the electronic states", "method": {"name": "r²SCAN, with Löwdin's projections of the states", "program": "our DFT code", "known_error": "In our tests on 61 crystals, our DFT code and VASP agreed within 0.05 eV on a centre and 1 point on a share nine times in ten, but another choice of orbitals often changes a share by 10 to 60% of itself, and typically moves a centre by 0.1 eV, or by 0.3 for an early metal's d and 0.7 for a metal's p."}, "notes": ["Our DFT code projects the states on free atoms' orbitals, made orthogonal by Löwdin's method, and our own script averages over energy, so counts and shares are approximate.", "A shell's centre is the mean energy of the middle 80% of its filled states, over all its element's atoms, and its marks are the means around their 10% and 90% points. Its count includes its share of the bonds, so a formally empty shell has one too.", "Energies are from the Fermi level, and states are counted down to −12 eV, or −17 for Y 4d and Zr 4d. A shell may have gaps between its marks, so its centre is a mean and needn't be a level. Weight in a distant band can pull a mark far out, and the centre too.", "Densities of states are of both spins, and are converged to about 5%, except beside narrow peaks and in dips. Those at the Fermi level are averaged over about 0.1 eV, so beside a steep edge they take in its tail.", "The rest of the states lies in shells that aren't named, such as most elements' outer s, or in no orbital, as between the atoms. Most metals' empty p shells aren't projected on, so their neighbours' counts and shares take in part of that weight.", "The d shell of Y is wide enough to take in part of the neighbours' states, so its weight in the filled states and at the Fermi level can be too high."], "values": {"filled_shells": {"Y 4d": {"electrons_per_atom": 2.1, "centre_eV": -2.14, "lower_mark_eV": -3.5, "upper_mark_eV": -0.6}, "Zr 4d": {"electrons_per_atom": 2.8, "centre_eV": -2.19, "lower_mark_eV": -3.5, "upper_mark_eV": -0.6}, "Ru 4d": {"electrons_per_atom": 7.4, "centre_eV": -1.88, "lower_mark_eV": -3.2, "upper_mark_eV": -0.8}}, "states_at_the_fermi_level_per_eV_per_atom": 0.38, "mean_states_per_eV_per_atom_in_ranges_from_the_fermi_level": {"−1.5 to 0 eV": 1.31, "−0.3 to 0 eV": 0.48, "0 to 0.3 eV": 0.33, "0 to 1.5 eV": 0.42}, "shares_at_the_fermi_level_percent": {"Ru 4d": 39, "Zr 4d": 19, "Y 4d": 15, "the rest": 27}, "states_at_the_fermi_level_per_eV_per_atom_of_its_element": {"Y 4d": 0.22, "Zr 4d": 0.29, "Ru 4d": 0.3}}, "structure": {"cell": {"a": 4.703, "c": 3.311}, "sites": [["Y", "1a", 0, 0, 0], ["Zr", "1c", 0.5, 0.5, 0], ["Ru", "2e", 0, 0.5, 0.5]], "relaxed_in": "r²SCAN", "starting_structure": "a calculated one from the Open Quantum Materials Database"}, "ground_state": {"method": "r²SCAN", "program": "our DFT code", "energy_above_hull_meV_per_atom": 47, "magnetic_order": "none"}, "notes_on_the_results": {"notes": ["Within 1.5 eV of the Fermi level the density of states, per eV and atom and averaged over about 0.1 eV, is highest (2.28) at −1.10 eV. Within 1.5 eV of the Fermi level it is lowest (0.21) at +0.75 eV.", "The remaining notes are on the crystal's structure and ground state.", "The crystal lies 47 meV per atom above another structure of this formula, one from OQMD in space group P4/mmm too but with its atoms arranged differently."]}, "run_times": {"this_property": ["Our DFT code, r²SCAN single point with density of states (4 atoms, 704 k-points, 3,920-point k-mesh for the density of states): 35 s on 4 vCPUs (Intel Xeon)."]}}